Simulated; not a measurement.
{"formula": "KTe2F9", "space_group": "P-1", "property": "electric field gradients and quadrupole couplings", "method": {"name": "r²SCAN+rVV10", "program": "dft", "known_error": "In our tests on 74 crystals, 83 quadrupole couplings of various elements lay typically 10% from the measured ones, and within 25% four times in five, though small ones can be far off."}, "notes": ["The gradients are for atoms at rest. Vzz is the tensor's principal value of largest size. A coupling is the size of eQVzz/h, for the isotope's tabulated quadrupole moment Q (Stone, IAEA, INDC(NDS)-0833, 2021). A site's number counts its element's sites in the structure's order.", "Spin–orbit coupling is left out, which can move the gradients at and beside Te. In our tests it moved some heavy elements' by next to nothing, and Bi's in Bi₂Se₃ by over half.", "The remaining notes are on the crystal's structure and ground state.", "The gap of a halide in r²SCAN+rVV10 is typically 25 to 35% too narrow, by our tests."], "caution": "Some of these results are doubtful; see the notes after them.", "values": {"sites": {"K": {"Vzz_1e21_V_per_m2": 1.14, "asymmetry": 0.98, "isotope": "39K", "quadrupole_coupling_size_MHz": 1.66, "highest_NQR_line_MHz": 0.952}, "Te1": {"Vzz_1e21_V_per_m2": -42.4, "asymmetry": 0.01}, "Te2": {"Vzz_1e21_V_per_m2": -40.8, "asymmetry": 0.39}, "F1": {"Vzz_1e21_V_per_m2": 12.9, "asymmetry": 0.12}, "F2": {"Vzz_1e21_V_per_m2": 18.1, "asymmetry": 0.04}, "F3": {"Vzz_1e21_V_per_m2": 12.0, "asymmetry": 0.26}, "F4": {"Vzz_1e21_V_per_m2": 13.4, "asymmetry": 0.15}, "F5": {"Vzz_1e21_V_per_m2": 12.9, "asymmetry": 0.18}, "F6": {"Vzz_1e21_V_per_m2": 12.0, "asymmetry": 0.05}, "F7": {"Vzz_1e21_V_per_m2": 13.3, "asymmetry": 0.11}, "F8": {"Vzz_1e21_V_per_m2": 17.1, "asymmetry": 0.06}, "F9": {"Vzz_1e21_V_per_m2": 17.2, "asymmetry": 0.16}}}, "structure": {"cell": {"a": 4.608, "b": 9.14, "c": 9.312, "alpha": 108.12, "beta": 94.77, "gamma": 96.7}, "sites": [["K", "2i", 0.1222, 0.2636, 0.0391], ["Te", "2i", 0.1372, 0.4126, 0.6777], ["Te", "2i", 0.3755, 0.9606, 0.6927], ["F", "2i", 0.0698, 0.4185, 0.3442], ["F", "2i", 0.1436, 0.5902, 0.1856], ["F", "2i", 0.1406, 0.9581, 0.8596], ["F", "2i", 0.2103, 0.7304, 0.4604], ["F", "2i", 0.2285, 0.2355, 0.7509], ["F", "2i", 0.2688, 0.049, 0.4146], ["F", "2i", 0.3457, 0.5623, 0.8682], ["F", "2i", 0.3624, 0.8971, 0.1451], ["F", "2i", 0.4885, 0.2065, 0.2594]], "relaxed_in": "r²SCAN+rVV10", "starting_structure": "a calculated one from the Materials Project"}, "ground_state": {"method": "r²SCAN+rVV10", "program": "dft", "energy_above_hull_meV_per_atom": 0, "magnetic_order": "none"}, "notes_on_the_results": {"notes": ["Where the asymmetry is near 1, Vzz's sign and axis say little."]}, "run_times": {"this_property": ["r²SCAN+rVV10 single point with electric field gradients (24 atoms, 120 k-points): 19 s on 16 vCPUs (AMD EPYC)."]}}